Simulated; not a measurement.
{"formula": "CdGaAlTeS3", "space_group": "P1", "property": "orbital make-up of the electronic states", "method": {"name": "r²SCAN+rVV10, with Löwdin's projections of the states", "program": "our DFT code", "known_error": "In our tests on 61 crystals, our DFT code and VASP agreed within 0.05 eV on a centre and 1 point on a share nine times in ten, but another choice of orbitals often changes a share by 10 to 60% of itself, and typically moves a centre by 0.1 eV, or by 0.3 for an early metal's d and 0.7 for a metal's p."}, "notes": ["Our DFT code projects the states on free atoms' orbitals, made orthogonal by Löwdin's method, and our own script averages over energy, so counts and shares are approximate.", "A shell's centre is the mean energy of the middle 80% of its filled states, over all its element's atoms, and its marks are the means around their 10% and 90% points. Its count includes its share of the bonds, so a formally empty shell has one too.", "In our tests against measurement (in arXiv:1505.05245 and arXiv:2007.11150), r²SCAN put the d states of Zn and Cd 1.6 to 3.2 eV too high.", "Energies are from the valence-band top, and states are counted down to −17 eV. A shell may have gaps between its marks, so its centre is a mean and needn't be a level. Weight in a distant band can pull a mark far out, and the centre too.", "The shares of the highest filled and the lowest empty state are means over any states that are degenerate with them. Those within 0.3 eV can differ, since a flatter band nearby can outweigh that state.", "These states are calculated without spin–orbit coupling, which would split Te 5p.", "The remaining notes are on the crystal's structure and ground state.", "The gap in r²SCAN+rVV10 is typically 20 to 30% too narrow, by our tests."], "caution": "Some of these results are doubtful; see the notes after them.", "structure": {"cell": {"a": 5.653, "b": 5.834, "c": 6.497, "alpha": 113.59, "beta": 114.11, "gamma": 92.06}, "sites": [["Cd", "1a", 0, 0, 0], ["Ga", "1a", 0.2191, 0.7343, 0.4798], ["Al", "1a", 0.4758, 0.5206, -0.0008], ["Te", "1a", 0.5917, 0.1455, 0.695], ["S", "1a", 0.1258, 0.6125, 0.7376], ["S", "1a", 0.3705, 0.4158, 0.2554], ["S", "1a", 0.8503, 0.8448, 0.2524]], "relaxed_in": "r²SCAN+rVV10", "starting_structure": "a calculated one from the Open Quantum Materials Database"}, "values": {"filled_shells": {"Cd 4d": {"electrons_per_atom": 10.0, "centre_eV": -7.88, "lower_mark_eV": -8.0, "upper_mark_eV": -7.6}, "Ga 4s": {"electrons_per_atom": 1.0, "centre_eV": -7.35, "lower_mark_eV": -13.1, "upper_mark_eV": -4.1}, "Ga 4p": {"electrons_per_atom": 1.8, "centre_eV": null, "lower_mark_eV": null, "upper_mark_eV": -1.5}, "Al 3p": {"electrons_per_atom": 1.7, "centre_eV": null, "lower_mark_eV": null, "upper_mark_eV": -1.4}, "Te 5s": {"electrons_per_atom": 1.7, "centre_eV": -10.19, "lower_mark_eV": -10.6, "upper_mark_eV": -5.3}, "Te 5p": {"electrons_per_atom": 4.5, "centre_eV": -1.53, "lower_mark_eV": -4.4, "upper_mark_eV": -0.2}, "S 3p": {"electrons_per_atom": 4.8, "centre_eV": -2.51, "lower_mark_eV": -5.3, "upper_mark_eV": -0.7}}, "shares_within_0.3_eV_of_the_valence_band_top_percent": {"Te 5p": 50, "S 3p": 39, "Al 3p": 3, "Te 5s": 2, "Ga 4p": 2, "Cd 4d": 1, "the rest": 4}, "shares_within_0.3_eV_of_the_conduction_band_bottom_percent": {"S 3p": 11, "Ga 4s": 6, "Te 5p": 5, "Ga 4p": 4, "Al 3p": 3, "Te 5s": 3, "the rest": 68}, "shares_of_the_highest_filled_state_percent": {"Te 5p": 55, "S 3p": 35, "Te 5s": 3, "Ga 4p": 2, "Al 3p": 2, "Cd 4d": 1, "the rest": 3}, "shares_of_the_lowest_empty_state_percent": {"S 3p": 9, "Ga 4s": 6, "Te 5p": 4, "Te 5s": 4, "Ga 4p": 3, "Al 3p": 1, "the rest": 73}}, "ground_state": {"method": "r²SCAN+rVV10", "program": "our DFT code", "energy_above_hull_meV_per_atom": 51, "magnetic_order": "none"}, "notes_on_the_results": {"notes": ["Part of Ga 4p lies far down, among the s bands, which pull its lower mark down to −12.5 eV, and can pull its centre too, which comes out at −5.58 eV, so neither is given as a value.", "Part of Al 3p lies far down, among the s bands, which pull its lower mark down to −12.7 eV, and can pull its centre too, which comes out at −5.87 eV, so neither is given as a value.", "The rest of the states lies in shells that aren't named, such as most elements' outer s, or in no orbital, as between the atoms. At the conduction-band bottom it is so large that the named shells are a poor description. Most metals' empty p shells aren't projected on, so their neighbours' counts and shares take in part of that weight."]}, "run_times": {"this_property": ["Our DFT code, r²SCAN+rVV10 single point with density of states (7 atoms, 5×5×5 k-mesh, 11×11×11 k-mesh for the density of states): 94 s on 16 vCPUs (Intel Xeon)."]}}